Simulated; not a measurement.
{"formula": "K2US3", "space_group": "C2/m", "property": "plasma frequency and Fermi velocity", "method": {"name": "r²SCAN+rVV10", "program": "The DFT code and BoltzTraP2 26.3.1", "known_error": "In our tests on 28 metals, its plasma frequencies missed the measured ones by 13% in the median and were mostly too high, most of all in the magnets Fe and FeSn, at 1.7 and 2.6 times the measured."}, "notes": ["BoltzTraP2 interpolated the bands from 4227 irreducible k-points. The sums over the Fermi surface are at 300 K, without spin–orbit coupling. The plasma frequency is Drude's, unscreened. All electrons are taken to have one mean free path λ, which isn't calculated. Correlations that make electrons heavier are left out.", "In reality an actinide's 5f bands are much changed by spin–orbit coupling and by correlation, which are left out, so these figures are only a rough guide wherever those bands reach the Fermi level.", "These are the figures of the magnetic order that is given, and can change much with that order.", "The remaining notes are on the crystal's structure and ground state.", "A partly filled 5f shell has several states in r²SCAN, and a calculation can end in one that is up to 0.1 eV per atom above the lowest, with another gap and another ranking of the magnetic orders.", "The ground state's moments on uranium are the spins alone, without the orbital moments that spin–orbit coupling brings. The real moments on uranium, and their order, may be quite different, or they may vanish.", "r²SCAN puts the filled 5f levels of uranium too high and the empty ones too low, which can close a gap, and then makes its magnetic order unreliable.", "The ground state's two gaps alone don't show whether spin–orbit coupling has inverted the bands.", "r²SCAN+rVV10 can give a metal moments that are too large, or that the real one lacks, and can choose the wrong order."], "caution": "Some of these results are doubtful; see the notes after them.", "structure": {"cell": {"a": 7.228, "b": 12.497, "c": 7.642, "beta": 108.55}, "sites": [["K", "2a", 0, 0, 0], ["K", "2d", 0, 0.5, 0.5], ["K", "4g", 0, 0.3456, 0], ["U", "4h", 0, 0.1677, 0.5], ["S", "4i", 0.1982, 0, 0.7061], ["S", "8j", 0.2424, 0.1866, 0.2905]], "relaxed_in": "r²SCAN+rVV10", "starting_structure": "a calculated one, made by putting other elements into a structure from the Materials Project or the Crystallography Open Database and relaxing it with the learned potential PET-OMat"}, "values": {"plasma_frequency_eV": 0.34, "rms_fermi_velocity_1e5_m_per_s": 1.16, "resistivity_times_mean_free_path_1e-16_ohm_m2": 519, "lowest_plasma_frequency_eV": 0.07, "highest_plasma_frequency_eV": 0.43, "resistivity_times_mean_free_path_along_best_axis_1e-16_ohm_m2": 325, "resistivity_times_mean_free_path_along_worst_axis_1e-16_ohm_m2": null, "spin_polarisation_of_current_percent": 100}, "ground_state": {"method": "r²SCAN+rVV10", "program": "dft", "energy_above_hull_meV_per_atom": 0, "magnetic_order": "ferromagnetic", "kind_of_order_is_decided_in_this_method": false}, "notes_on_the_results": {"notes": ["The plasma frequency is 0.43 eV along a, 0.39 along b and 0.07 normal to the ab plane, with a root mean square of 0.34.", "The resistivity times λ is 325 × 10⁻¹⁶ Ω m² along a, 384 along b and 9500 normal to the ab plane, with a harmonic mean of 519. A product of over 999 isn't given as a value, since it is only rough, and the k-mesh's noise can make it far too low.", "The mean plasma frequency is 0.34 eV for the majority spin and 0.00 eV for the minority spin, which add in squares. In these sums the two spins have 0.09 and 0.00 states per eV and atom. With one relaxation time, the current's spin polarisation is 100%, in favour of the majority spin.", "A plasma frequency under 0.2 eV may be mostly the k-mesh's noise.", "In this method it has few carriers, whose number rests on a slight overlap of the bands, so these figures are only rough.", "The remaining notes are on the crystal's structure and ground state.", "The magnetic order is undecided, since the lowest states are too close to rank with confidence.", "The ground state's bands, in r²SCAN+rVV10, touch or overlap only slightly, and that functional can close a real gap."]}, "run_times": {"this_property": ["r²SCAN+rVV10 single point with band energies, 15 runs (12 atoms, 120 k-points, spin-polarised): from 79 s (bands at 77 k-points) to 5.0 min (bands at 729 k-points) on 16 vCPUs (Intel Xeon), summing to 40 min.", "BoltzTraP2, band interpolation and Boltzmann transport, 4 runs (12 atoms, 3 bands): from 2 s (77 irreducible k-points) to 9 s (1,459 irreducible k-points) on 4 vCPUs, summing to 16 s.", "BoltzTraP2, band interpolation and Boltzmann transport (12 atoms, 3 bands, 4,227 irreducible k-points): 36 s on 32 vCPUs (Intel Xeon).", "Together these used 11 vCPU-hours."]}}